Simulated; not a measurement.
{"formula": "Zn2GaCr3Te8", "space_group": "R-3m", "property": "dielectric response", "method": {"name": "PBEsol+U (U = 2.8 eV on Cr) perturbation theory, at 0 K", "program": "dft", "known_error": "In our tests of PBEsol on magnetic insulators, nearly all with a U, the electronic permittivity was typically 17% above the measured one (17 crystals, whose mean errors ran from 5 to 40%), and the static one typically 15% off, mostly too high, and at worst by about 43% (19, many measured at room temperature)."}, "notes": ["HSE06, or a U, can also open a gap in a crystal that is really a metal, and an insulator's response then doesn't apply to it.", "The remaining notes are on the crystal's structure and ground state.", "The ground state's band edges weren't searched for again with spin–orbit coupling, so its gap with that may be too wide. The ground state's two gaps alone don't show whether spin–orbit coupling has inverted the bands.", "r²SCAN+rVV10 can give a metal moments that are too large, or that the real one lacks, and can choose the wrong order."], "caution": "The crystal's structure or ground state is in some doubt; see the notes after the results.", "structure": {"cell": {"a": 8.078, "c": 19.641}, "sites": [["Zn", "6c", 0, 0, 0.377], ["Ga", "3a", 0, 0, 0], ["Cr", "9d", 0.5, 0, 0.5], ["Te", "6c", 0, 0, 0.2417], ["Te", "18h", 0.156, 0.844, 0.0884]], "relaxed_in": "r²SCAN+rVV10", "starting_structure": "a calculated one, made by putting other elements into a structure from the Materials Project or the Crystallography Open Database and relaxing it with the learned potential PET-OMat"}, "values": {"static_permittivity": null, "electronic_permittivity": null, "ionic_permittivity": null, "refractive_index": null, "principal_refractive_indices": null, "birefringence": null, "reflectance_below_the_gap": null, "electronic_polarisability_Å3_per_formula_unit": null, "static_permittivity_tensor": null, "electronic_permittivity_tensor": null, "born_charges_e": null, "infrared_active_frequencies_cm-1": null, "permittivity_that_each_adds": null, "other_optical_frequencies_cm-1": null, "highest_polar_longitudinal_frequency_cm-1": null}, "ground_state": {"method": "r²SCAN+rVV10", "program": "dft", "energy_above_hull_meV_per_atom": 37, "magnetic_order": "antiferromagnetic"}, "notes_on_the_results": {"notes": ["No permittivity is given. In r²SCAN+rVV10 the gap is under 0.3 eV, so the crystal was relaxed again in PBEsol+U, with a U of 2.8 eV on Cr. These results are for that crystal, and the structure that is given is the one from which it began. The new cell is the same size. In PBEsol+U the crystal has no gap, so it screens a steady field completely.", "The crystal has no gap in r²SCAN+rVV10, and a separate run found one of 0.09 eV in HSE06. Spin–orbit coupling, which is left out, may narrow or close this gap. In our tests on 257 tellurides, it took 0.2 eV off the gap in the median, and up to 0.6.", "The remaining notes are on the crystal's structure and ground state.", "The ground state's bands, in r²SCAN+rVV10, touch or overlap only slightly, and that functional can close a real gap."]}, "run_times": {"this_property": ["r²SCAN+U+rVV10 single point, 7 runs (28 atoms, spin-polarised): from 12 s to 54 s (both of those: 16 k-points) on 16 vCPUs, summing to 3.0 min.", "r²SCAN+U+rVV10 search for the lowest filling of the orbitals (28 atoms, 4 k-points, spin-polarised, light settings): 94 s on 4 vCPUs (Intel Xeon).", "r²SCAN+U+rVV10 relaxation (28 atoms, 64 k-points, spin-polarised, 5 steps): 1.9 min on 16 vCPUs (Intel Xeon).", "PBEsol+U single point, 6 runs (28 atoms, 16 k-points, spin-polarised): 13 to 78 s each on 4 vCPUs, summing to 3.0 min.", "PBEsol+U single point (28 atoms, 108 k-points, spin-polarised): 17 s on 16 vCPUs (AMD EPYC).", "PBEsol+U search for the lowest filling of the orbitals (28 atoms, 4 k-points, spin-polarised, light settings): 10 s on 4 vCPUs (AMD EPYC).", "PBEsol+U relaxation (28 atoms, 64 k-points, spin-polarised, 4 steps): 32 s on 16 vCPUs (Intel Xeon).", "PBEsol+U single point with band energies, 3 runs (28 atoms, 108 k-points, spin-polarised): from 37 s (bands at 35 k-points) to 56 s (bands at 10 k-points) on 16 vCPUs, summing to 2.2 min.", "Together these used 2.4 vCPU-hours."]}}